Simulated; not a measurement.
{"material": "Ir(111) on Sc₂Si₂O₇(110) (thortveitite structure)", "family": "metal films on oxides and halides", "design": {"metal": "Ir(111)", "substrate": "Sc2Si2O7(110)"}, "interface": "Ir(111) on Sc₂Si₂O₇(110) (thortveitite structure)", "metal_structure": "fcc", "model": "A clean film on a clean face, at 0 K. It is strained to a common cell with at least six of its atoms to a layer, and never to a smaller one or a multiple of that, even where the two lattices match, so it usually meets the face at many different sites. The work of adhesion is the work to part them, or twice the metal's surface energy if that is less. The contact angle follows from it by the Young–Dupré equation.", "method": "r²SCAN+rVV10 with PAW at 450 eV, in the DFT code. The learned potential PET-MAD searched for the face's reconstruction and the film's placing, and DFT relaxed the lowest that it found, with the ceramic's lower half held and the film's outer layers rigid. There is no dipole correction. Each material's crystal and surface energy, and an insulator's band edges, were calculated once beforehand, and aren't among this design's timed runs.", "check_against_measurements": {"summary": "The work of adhesion was compared with published wetting, mostly read at second hand (Harding 1970, Ogino 1973, Li 1992, Gladkikh 2015, and others). Nearly all is of liquid drops, whose works were divided by 0.78, the median ratio of the liquids' measured tensions to the calculated surface energies. On 46 pairs, changes were 0.73 J/m² off, against 0.84 for predicting none, but changes of substrate alone were no better than predicting none, and Fe, Co and Ni on silica came out about 1 J/m² too low. So the least change is supported only for a change of metal. A single contact angle, fitted to all pairs, does better, at 0.60. Pairs that reacted in the laboratory were left out, though some are allowed here, such as Ti on MgO. The angle was not scored, and the height and the barrier are unchecked. Three pairs that were found later, on Y₂O₃ and BaTiO₃, were missed by 0.4 to 0.6 J/m², and leave those figures nearly as they are. Only 16 of the listed crystals were compared, so the rest are unchecked, as are films of Sb, Bi and compounds.", "properties": {"work of adhesion": {"bar": "missed, with an error in a change of 0.73 J/m² where at most 0.45 was allowed, and 73% of signs right where 80% were needed", "least_change_taken_as_resolved": "0.8 J/m²"}}, "failed": {"a work of adhesion's change between two substrates": "an error in a change of 0.68 J/m², against a bar of 0.45 and 0.60 for predicting no change"}}, "work_of_adhesion_J_per_m2": 0.95, "work_to_part_J_per_m2": 0.95, "work_to_part_before_sides_relax_J_per_m2": 1.28, "work_to_part_by_PET_MAD_J_per_m2": 0.58, "given_back_as_sides_relax_J_per_m2": {"film": 0.07, "ceramic": 0.26}, "contact_angle_degrees": 132, "metal_surface_energy_J_per_m2": 2.91, "ceramic_surface_energy_mean_of_both_faces_J_per_m2": 1.24, "first_layer_above_highest_ceramic_atom_angstrom": 2.13, "first_layer_to_nearest_ceramic_atom": {"Ir–O": {"least_angstrom": 2.12, "mean_angstrom": 2.74, "film_atoms": 12, "film_atoms_near_the_least": 5, "near_means_within_angstrom": 0.35}, "Ir–Sc": {"least_angstrom": 2.82, "mean_angstrom": 3.28, "film_atoms": 12, "film_atoms_near_the_least": 6, "near_means_within_angstrom": 0.35}, "Ir–Si": {"least_angstrom": 3.25, "mean_angstrom": 3.65, "film_atoms": 12, "film_atoms_near_the_least": 6, "near_means_within_angstrom": 0.35}}, "in_the_top_angstrom_of_a_cell_of_the_bare_face": "2 O, 1 Sc and 1 Si", "area_angstrom2": 74.3, "film_principal_strains": [0.0142, -0.0415], "angle_as_laid_between_film_shortest_in_plane_bond_and_face_shortest_repeat_degrees": 19.7, "k_mesh": [5, 2, 1], "electron_barrier_with_HSE06_edges_eV": 2.46, "ceramic_HSE06_gap_on_its_mesh_eV": 6.42, "barrier_range_over_the_middle_atoms_eV": 0.36, "barrier_definition": "The bulk's HSE06 conduction edge, lined up on the electrostatic potential at the slab's middle atoms, less the slab's r²SCAN+rVV10 Fermi level. The range is the span of those atoms' line-ups. That span is between single sites of a thin, relaxed slab, and isn't the mean's error. In 173 test designs the innermost atoms alone moved the mean by at most about 0.25 eV.", "bulk_HSE06_and_r2SCAN_edges_seconds_on_16_CPUs": 15, "crystals": ["Sc₂Si₂O₇ is indexed in C2/m, with a = 6.503 Å, b = 8.477 Å, c = 4.677 Å, β = 102.8°, as DFT relaxed it. It started from the Crystallography Open Database's entry 1528085, which PET-MAD relaxed first."], "structure_relaxed_by_PET_MAD": {"cell_angstrom": [[-0.718, 5.293, 0.0], [-14.03, 0.0, 0.0], [0.0, 0.0, 29.082]], "elements": ["O", "O", "O", "O", "O", "O", "Sc", "Sc", "Sc", "Si", "Si", "Si", "O", "O", "O", "O", "O", "O", "O", "O", "O", "Si", "Si", "Si", "Sc", "Sc", "Sc", "O", "O", "O", "O", "O", "O", "O", "O", "O", "O", "O", "O", "Sc", "Sc", "Sc", "Si", "Si", "Si", "O", "O", "O", "O", "O", "O", "O", "O", "O", "Si", "Si", "Si", "Sc", "Sc", "Sc", "O", "O", "O", "O", "O", "O", "Ir", "Ir", "Ir", "Ir", "Ir", "Ir", "Ir", "Ir", "Ir", "Ir", "Ir", "Ir", "Ir", "Ir", "Ir", "Ir", "Ir", "Ir", "Ir", "Ir", "Ir", "Ir", "Ir", "Ir", "Ir", "Ir", "Ir", "Ir", "Ir", "Ir", "Ir", "Ir", "Ir", "Ir", "Ir", "Ir", "Ir", "Ir", "Ir", "Ir", "Ir", "Ir", "Ir", "Ir", "Ir", "Ir", "Ir", "Ir"], "positions_angstrom": [[-7.572, 2.841, 5.71], [-2.895, 2.841, 5.71], [-12.248, 2.841, 5.71], [-4.588, 0.569, 5.5], [-13.941, 0.569, 5.5], [-9.265, 0.569, 5.5], [-6.718, 4.608, 6.15], [-2.041, 4.608, 6.15], [-11.395, 4.608, 6.15], [-8.347, 1.584, 6.372], [-3.671, 1.584, 6.372], [-13.024, 1.584, 6.372], [-7.261, 0.571, 7.137], [-2.584, 0.571, 7.137], [-11.938, 0.571, 7.137], [-9.28, 2.179, 7.575], [-4.604, 2.179, 7.575], [-13.957, 2.179, 7.575], [-6.113, 4.307, 8.031], [-1.436, 4.307, 8.031], [-10.79, 4.307, 8.031], [-5.221, 3.122, 8.72], [-0.545, 3.122, 8.72], [-9.898, 3.122, 8.72], [-6.827, 0.227, 9.165], [-2.15, 0.227, 9.165], [-11.504, 0.227, 9.165], [-8.7, 3.803, 9.593], [-4.024, 3.803, 9.593], [-13.377, 3.803, 9.593], [-6.17, 2.132, 9.595], [-1.494, 2.132, 9.595], [-10.847, 2.132, 9.595], [-8.228, 0.978, 10.641], [-3.517, 0.976, 10.561], [-12.88, 0.966, 10.645], [-6.442, 4.694, 10.815], [-1.749, 4.607, 10.731], [-11.126, 4.645, 10.748], [-7.572, 2.911, 11.07], [-2.899, 2.898, 11.089], [-12.245, 2.902, 11.097], [-9.864, 5.278, 11.553], [-5.139, 5.339, 11.548], [-14.517, 5.244, 11.532], [-8.998, 4.1, 12.269], [-4.248, 4.197, 12.302], [-13.638, 4.108, 12.309], [-4.879, 1.192, 12.616], [-0.43, 0.902, 12.653], [-9.772, 0.917, 12.718], [-7.078, 2.604, 13.051], [-2.316, 2.607, 13.152], [-11.724, 2.636, 13.136], [-5.958, 1.636, 13.742], [-1.306, 1.518, 13.842], [-10.688, 1.593, 13.854], [-8.248, 3.854, 14.184], [-3.58, 3.791, 14.236], [-12.975, 3.829, 14.288], [-9.687, 2.502, 14.753], [-5.164, 2.67, 14.731], [-0.239, 2.283, 14.795], [-6.652, 0.321, 14.313], [-2.13, 0.335, 14.594], [-11.519, 0.437, 14.639], [-9.956, 5.164, 17.018], [-7.539, 4.274, 17.002], [-19.123, 3.36, 16.845], [-16.991, 5.217, 16.786], [-14.537, 4.309, 17.007], [-12.08, 3.398, 16.992], [-10.347, 7.811, 16.881], [-7.877, 6.908, 17.027], [-19.464, 6.01, 17.041], [-17.35, 7.844, 16.995], [-14.908, 6.978, 16.89], [-12.43, 6.036, 16.867], [-10.94, 6.376, 19.158], [-8.472, 5.48, 19.218], [-20.026, 4.575, 19.169], [-17.939, 6.39, 19.188], [-15.483, 5.524, 19.136], [-13.022, 4.6, 19.182], [-10.565, 3.716, 19.188], [-8.84, 8.126, 19.154], [-20.4, 7.24, 19.216], [-17.58, 3.768, 19.095], [-15.844, 8.153, 19.205], [-13.388, 7.224, 19.13], [-11.875, 7.574, 21.368], [-9.417, 6.692, 21.368], [-6.959, 5.81, 21.368], [-18.89, 7.574, 21.368], [-16.432, 6.692, 21.368], [-13.974, 5.81, 21.368], [-11.516, 4.928, 21.368], [-9.058, 4.045, 21.368], [-6.6, 3.163, 21.368], [-18.531, 4.928, 21.368], [-16.073, 4.045, 21.368], [-13.615, 3.163, 21.368], [-9.997, 5.222, 23.582], [-7.539, 4.339, 23.582], [-19.111, 3.457, 23.582], [-17.012, 5.222, 23.582], [-14.554, 4.339, 23.582], [-12.096, 3.457, 23.582], [-10.356, 7.868, 23.582], [-7.898, 6.986, 23.582], [-19.47, 6.104, 23.582], [-17.371, 7.868, 23.582], [-14.913, 6.986, 23.582], [-12.455, 6.104, 23.582]]}, "structure_relaxed_by_DFT": {"cell_angstrom": [[-0.718, 5.293, 0.0], [-14.03, 0.0, 0.0], [0.0, 0.0, 29.082]], "elements": ["O", "O", "O", "O", "O", "O", "Sc", "Sc", "Sc", "Si", "Si", "Si", "O", "O", "O", "O", "O", "O", "O", "O", "O", "Si", "Si", "Si", "Sc", "Sc", "Sc", "O", "O", "O", "O", "O", "O", "O", "O", "O", "O", "O", "O", "Sc", "Sc", "Sc", "Si", "Si", "Si", "O", "O", "O", "O", "O", "O", "O", "O", "O", "Si", "Si", "Si", "Sc", "Sc", "Sc", "O", "O", "O", "O", "O", "O", "Ir", "Ir", "Ir", "Ir", "Ir", "Ir", "Ir", "Ir", "Ir", "Ir", "Ir", "Ir", "Ir", "Ir", "Ir", "Ir", "Ir", "Ir", "Ir", "Ir", "Ir", "Ir", "Ir", "Ir", "Ir", "Ir", "Ir", "Ir", "Ir", "Ir", "Ir", "Ir", "Ir", "Ir", "Ir", "Ir", "Ir", "Ir", "Ir", "Ir", "Ir", "Ir", "Ir", "Ir", "Ir", "Ir", "Ir", "Ir"], "positions_angstrom": [[-7.572, 2.841, 5.71], [-2.895, 2.841, 5.71], [-12.248, 2.841, 5.71], [-4.588, 0.569, 5.5], [-13.941, 0.569, 5.5], [-9.265, 0.569, 5.5], [-6.718, 4.608, 6.15], [-2.041, 4.608, 6.15], [-11.395, 4.608, 6.15], [-8.347, 1.584, 6.372], [-3.671, 1.584, 6.372], [-13.024, 1.584, 6.372], [-7.261, 0.571, 7.137], [-2.584, 0.571, 7.137], [-11.938, 0.571, 7.137], [-9.28, 2.179, 7.575], [-4.604, 2.179, 7.575], [-13.957, 2.179, 7.575], [-6.113, 4.307, 8.031], [-1.436, 4.307, 8.031], [-10.79, 4.307, 8.031], [-5.221, 3.122, 8.72], [-0.545, 3.122, 8.72], [-9.898, 3.122, 8.72], [-6.827, 0.227, 9.165], [-2.15, 0.227, 9.165], [-11.504, 0.227, 9.165], [-8.7, 3.803, 9.593], [-4.024, 3.803, 9.593], [-13.377, 3.803, 9.593], [-6.17, 2.132, 9.595], [-1.494, 2.132, 9.595], [-10.847, 2.132, 9.595], [-8.231, 0.98, 10.618], [-3.515, 0.977, 10.55], [-12.877, 0.965, 10.619], [-6.44, 4.698, 10.799], [-1.75, 4.599, 10.706], [-11.13, 4.64, 10.726], [-7.577, 2.916, 11.063], [-2.9, 2.895, 11.095], [-12.249, 2.905, 11.106], [-9.878, 5.29, 11.534], [-5.14, 5.342, 11.542], [-14.523, 5.247, 11.505], [-9.014, 4.114, 12.252], [-4.247, 4.198, 12.288], [-13.652, 4.116, 12.29], [-4.878, 1.212, 12.596], [-0.449, 0.935, 12.584], [-9.804, 0.956, 12.665], [-7.078, 2.65, 13.021], [-2.307, 2.611, 13.144], [-11.721, 2.689, 13.132], [-5.967, 1.67, 13.708], [-1.296, 1.51, 13.811], [-10.695, 1.626, 13.826], [-8.261, 3.893, 14.16], [-3.569, 3.788, 14.227], [-13.009, 3.858, 14.286], [-9.652, 2.488, 14.722], [-5.178, 2.702, 14.699], [-0.19, 2.221, 14.75], [-6.693, 0.373, 14.264], [-2.108, 0.319, 14.554], [-11.538, 0.478, 14.602], [-9.953, 5.158, 16.936], [-7.53, 4.266, 16.925], [-19.129, 3.355, 16.815], [-16.979, 5.256, 16.786], [-14.53, 4.325, 16.914], [-12.071, 3.41, 16.912], [-10.34, 7.812, 16.84], [-7.878, 6.896, 16.944], [-19.467, 6.013, 16.955], [-17.354, 7.873, 16.909], [-14.901, 6.999, 16.847], [-12.425, 6.04, 16.817], [-10.926, 6.371, 19.076], [-8.471, 5.476, 19.13], [-20.018, 4.589, 19.095], [-17.929, 6.385, 19.088], [-15.469, 5.522, 19.065], [-13.021, 4.608, 19.089], [-10.559, 3.72, 19.105], [-8.83, 8.123, 19.084], [-20.393, 7.241, 19.127], [-17.57, 3.751, 19.047], [-15.836, 8.153, 19.109], [-13.379, 7.241, 19.059], [-11.866, 7.575, 21.295], [-9.408, 6.693, 21.295], [-6.95, 5.811, 21.295], [-18.881, 7.575, 21.295], [-16.423, 6.693, 21.295], [-13.965, 5.811, 21.295], [-11.507, 4.928, 21.295], [-9.049, 4.046, 21.295], [-6.591, 3.164, 21.295], [-18.522, 4.928, 21.295], [-16.064, 4.046, 21.295], [-13.606, 3.164, 21.295], [-9.988, 5.222, 23.508], [-7.53, 4.34, 23.508], [-19.102, 3.458, 23.508], [-17.003, 5.222, 23.508], [-14.545, 4.34, 23.508], [-12.087, 3.458, 23.508], [-10.347, 7.869, 23.508], [-7.889, 6.987, 23.508], [-19.461, 6.105, 23.508], [-17.362, 7.869, 23.508], [-14.904, 6.987, 23.508], [-12.446, 6.105, 23.508]]}, "run_times": ["search of a film's placings with PET-MAD (114 atoms): 119 s on 16 vCPUs (AMD EPYC).", "r²SCAN+rVV10 relaxation of a slab, 5 runs (48 to 114 atoms): 46 to 496 s each on 16 vCPUs (AMD EPYC, Intel Xeon).", "r²SCAN+rVV10 levels of a slab (114 atoms): 108 s on 16 vCPUs (AMD EPYC)."]}